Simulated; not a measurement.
{"formula": "Ag3Sn", "space_group": "Pmmn", "property": "optical response and colour of a metal", "method": {"name": "r²SCAN", "program": "dft", "known_error": "In our tests on 21 metals, its reflectance near 633 nm missed the measured one by 4 percentage points in the median, but by 19 to 28 in copper, TiN and AuAl₂, and in an earlier test by 38 in VN."}, "notes": ["The spectrum is that of independent particles, without local fields or spin–orbit coupling. The free electrons' damping isn't calculated, but taken as 0.1 eV. The transitions between bands are smeared by 0.1 eV, and their lifetimes, which would smooth peaks and dips, are left out.", "A reflectance is a flat surface's at normal incidence, and the colour is that of its mirror reflection in daylight. They and ε are means over polarisations. The film is free-standing and has that mean ε, and the sunlight is AM1.5G. The sphere is far smaller than the wavelength, and a value for a range is a mean over photon energy.", "r²SCAN puts the filled d bands of Ag too high, so any transitions from them begin too low, in a true metal by some tenths of an eV.", "The lowest plasmon is taken as the first energy at which ε₁ rises through zero with an ε₂ under 2, or under 5 if that zero is sharp.", "The remaining notes are on the crystal's structure and ground state.", "r²SCAN puts grey tin, the reference for Sn, about 0.1 eV per atom too far below white tin, the metal (against the real difference in Mehl et al., arXiv:2010.07168). So a metal's formation energy can be about 0.1 eV too high for each Sn atom, as our fit to measured intermetallics also finds, with a wide scatter. That changes its energy above the hull only where elemental Sn is a competing phase."], "structure": {"origin_choice": 2, "cell": {"a": 4.802, "b": 6.005, "c": 5.22}, "sites": [["Ag", "2a", 0.25, 0.25, 0.1736], ["Ag", "4e", 0.25, 0.0004, 0.6623], ["Sn", "2b", 0.25, 0.75, 0.1676]], "relaxed_in": "r²SCAN", "starting_structure": "a measured one from the Crystallography Open Database"}, "values": {"unscreened_plasma_energy_of_free_electrons_eV": 6.58, "least_unscreened_plasma_energy_over_polarisations_eV": 6.17, "polarisation_of_plasmon_and_onset": "along a", "lowest_plasmon_eV": null, "interband_onset_eV": null, "reflectance_percent": {"450 nm": 69, "550 nm": 66, "633 nm": 62, "650 nm": 61}, "permittivity_at_633_nm": {"ε1": -5.6, "ε2": 25}, "interband_ε2": {"0.5 eV": 51, "0.75 eV": 29, "1 eV": 20, "1.25 eV": 22, "1.5 eV": 18, "2 eV": 24, "3 eV": 10, "5 eV": 3.7}, "plasmonic_quality_−ε1/ε2_at_633_nm": 0.23, "colour_CIELAB": {"L*": 85, "a*": -1, "b*": -3, "C*": 3}, "sunlight_absorbed_by_an_opaque_piece_percent": 30, "daylight_through_a_10_nm_film_percent": 18, "width_of_hyperbolic_range_eV": 0.0, "absorption_of_a_small_sphere_in_water_um2_per_um3": {"400 to 700 nm": 13, "700 to 1350 nm": 5.2}, "mean_interband_ε2_from_800_to_2500_nm": 25}, "ground_state": {"method": "r²SCAN", "program": "dft", "energy_above_hull_meV_per_atom": 19, "magnetic_order": "none"}, "notes_on_the_results": {"notes": ["The DFT code found the electrons' ground state again for the spectrum, with its own PAW datasets, at the structure that an earlier build had relaxed. The spectrum's ε₁ includes, at each photon energy, the part from the empty bands above those that are summed, and from the atoms' cores where their datasets allow that.", "The free electrons' plasma energy is 6.58 eV (7.1 along a, 6.4 along b and 6.2 along c). The plasmon is given for light polarised along a, where the crystal conducts best. That polarisation's ε₁ first rises through zero at 9.31 eV, but with an ε₂ of 2.1 that is too damped to count as a plasmon. With such a loss a zero counts only if its width is under a fifth of its energy, and this one's is more than that energy. That polarisation has no plasmon up to 22 eV.", "Up to 8 eV, the mean ε₂ of the transitions between bands has a local peak of 24 at 2.0 eV. For light polarised along a, the ε₂ of the transitions between bands is already over 1 at 0.3 eV, the lowest energy that is looked at, so no onset is given.", "At 633 nm, by axis, ε is −7.6 + 22i along a, 1.5 + 27i along b and −11 + 24i along c. Depending on the polarisation, it reflects 63% along a, 58% along b and 66% along c, a contrast of 8 points.", "The absorption of a small sphere of it in water has no strong, clear peak between 0.5 and 5 eV, but rises to 135 μm² per μm³ by 5 eV. The sphere's plasmon needs ε₁ near −3.5 and a small ε₂.", "From 1.64 eV to 2.00 eV, ε₁ is negative for one polarisation and positive for another. But to count as hyperbolic it has to be larger in size than ε₂ in both, and no such range is 0.05 eV wide. Within that stretch it comes nearest at 1.76 eV, where ε is −7.8 + 21i along a, 3.4 + 19i along b and −11 + 28i along c."]}, "run_times": {"this_property": ["r²SCAN single point with independent-particle optics (8 atoms, 420 k-points, 46 empty bands, k·p interpolation between 210 of the k-points): 29 s on 16 vCPUs (Intel Xeon)."]}}